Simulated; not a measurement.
{"material": "amorphous Er₀.₆Al₀.₄O₁.₅ on 4H-SiC", "family": "amorphous insulators on GaN and silicon carbide", "design": {"channel": "4H-SiC", "host": "Er", "guest": "Al", "share": 0.4, "nitrogen": 0}, "what": "one cell of amorphous Er₀.₆Al₀.₄O₁.₅", "formula": "Al17Er25O63", "method": "Quenched from the melt with the learned potential PET-MAD, which also gave the vibrations, and relaxed with its cell in r²SCAN (our DFT code). The gap with vibrations is from one snapshot, so its difference from the gap at rest is noisy. A gap is at Γ. It passes over one filled level for every 20 anions, and up to as many empty ones that are spread over fewer than ten atoms. The optical permittivity is from r²SCAN in VASP.", "check_against_measurements": {"summary": "Barriers for holes were compared with 18 photoemission values from three groups, mostly of simple oxides on GaN. A change of insulator within one group's values was 0.63 eV off, against 1.03 eV for predicting no change, but among the metal oxides alone it was hardly better than predicting no change. Barriers for electrons failed the same check (1.6 eV off, no better than no change), and oxynitrides, the interface's own dipole and the other properties are unchecked.", "properties": {"barrier for holes": {"bar": "missed, with an error in a change of 0.63 eV, where 0.5 was allowed and predicting no change gives 1.03", "least_change_taken_as_resolved": "0.65 eV"}}, "failed": {"barrier for electrons": "an error in a change of 1.63 eV, against a bar of 0.50 and 1.60 for predicting no change"}}, "known_limit": "Against 12 measured cases on GaN and SiC, ten of this method's conduction edges were within about 0.8 eV, as often high as low. MgO's was about 3 eV too low, and that of an oxide of Al and Ti 1.5 eV too high. So a change in the barrier for electrons between insulators was no better than predicting none. Where our DFT code holds a lanthanide's 4f shell in the core, it uses pslibrary's PAW files with an added f projector. That projector was set by agreement with VASP, so a repeat in VASP isn't wholly independent.", "caveats": ["The learned potential treated Er as Y. DFT has Er with its 4f shell in the core, so the edges leave out any 4f levels.", "By our own rule, a cell is partly crystallised if its cations' strongest Bragg peak is over half a perfect crystal's. Glassy ones have 0.15 to 0.4 of it, and some lie between.", "The hybrid's gaps of these glasses can miss those of real films by about 2 eV either way. Silica's is 9.9 eV against a measured 8.9 (Afanas'ev and Stesmans, 2000), and MgO's barriers on GaN are 2.3 eV for holes and 0.1 for electrons, against a measured 1.2 and 2.8 (Supardan and colleagues, 2019)."], "quench_ps": 13.8, "partly_crystallised": false, "density_g_cm3": 6.646, "optical_permittivity_zz": 3.322, "gap_ev": {"r2scan": 4.371, "hse06": 5.381, "dielectric_dependent_pbe0": 6.595, "dielectric_dependent_pbe0_with_vibrations": 6.518}, "cations": {"Al": {"anions_around": 4.118, "median_bond_angstrom": 1.767}, "Er": {"anions_around": 6.44, "median_bond_angstrom": 2.279}}, "largest_force_left_ev_angstrom": 0.018, "structure_from_learned_potential": {"lattice_angstrom": [[11.347, 0.0, 0.0], [0.0, 11.347, 0.0], [0.0, 0.0, 11.347]], "sites_fractional": [["O", 0.3419, 0.9419, 0.7774], ["Al", 0.8199, 0.5097, 0.0781], ["Er", 0.5313, 0.2235, 0.9105], ["Er", 0.6654, 0.7549, 0.6294], ["Al", 0.5756, 0.8508, 0.9446], ["Al", 0.6823, 0.4334, 0.7448], ["O", 0.4931, 0.3713, 0.0483], ["O", 0.8596, 0.3737, 0.0203], ["O", 0.3673, 0.1071, 0.4209], ["O", 0.5705, 0.9874, 0.2244], ["O", 0.1721, 0.9787, 0.9196], ["O", 0.0716, 0.2702, 0.9597], ["Er", 0.9931, 0.0854, 0.6216], ["Er", 0.7052, 0.1743, 0.6613], ["O", 0.4349, 0.3202, 0.5477], ["Er", 0.7472, 0.259, 0.3728], ["Al", 0.2797, 0.5152, 0.1641], ["Er", 0.1922, 0.7706, 0.3066], ["Al", 0.5026, 0.0496, 0.1027], ["Al", 0.8167, 0.4996, 0.5466], ["O", 0.6726, 0.8867, 0.4881], ["O", 0.9256, 0.5809, 0.169], ["O", 0.407, 0.1682, 0.1275], ["O", 0.6236, 0.1136, 0.0278], ["O", 0.9806, 0.832, 0.9648], ["Al", 0.9429, 0.851, 0.3476], ["Er", 0.5675, 0.5535, 0.0323], ["O", 0.0178, 0.3224, 0.281], ["O", 0.6954, 0.5296, 0.1697], ["Er", 0.0013, 0.7382, 0.5828], ["O", 0.1999, 0.799, 0.1057], ["O", 0.4136, 0.5915, 0.1816], ["Er", 0.0078, 0.5019, 0.3318], ["O", 0.8231, 0.4983, 0.7318], ["O", 0.9124, 0.0499, 0.0417], ["Er", 0.755, 0.9972, 0.1465], ["O", 0.9978, 0.5617, 0.8826], ["Er", 0.761, 0.6487, 0.311], ["Er", 0.2864, 0.2949, 0.6701], ["O", 0.1631, 0.5871, 0.2381], ["O", 0.8983, 0.2159, 0.7195], ["O", 0.5008, 0.722, 0.9799], ["O", 0.3603, 0.4439, 0.7609], ["Er", 0.2002, 0.5498, 0.8226], ["Er", 0.5181, 0.4833, 0.4745], ["O", 0.1141, 0.0999, 0.4695], ["O", 0.186, 0.8227, 0.5107], ["O", 0.7878, 0.6519, 0.5248], ["O", 0.2227, 0.512, 0.018], ["Er", 0.5153, 0.9521, 0.3989], ["Er", 0.9532, 0.3531, 0.8411], ["O", 0.3612, 0.5952, 0.4302], ["O", 0.3279, 0.1952, 0.8721], ["O", 0.6747, 0.2964, 0.8079], ["Er", 0.0667, 0.6591, 0.0491], ["Al", 0.7897, 0.9788, 0.5198], ["O", 0.7988, 0.1695, 0.2276], ["Al", 0.4849, 0.9578, 0.72], ["Er", 0.8349, 0.9141, 0.8564], ["O", 0.5185, 0.615, 0.621], ["O", 0.1832, 0.3654, 0.4984], ["O", 0.7675, 0.5977, 0.961], ["Er", 0.0808, 0.9732, 0.0961], ["O", 0.5266, 0.3125, 0.3232], ["O", 0.024, 0.9056, 0.7229], ["O", 0.386, 0.8127, 0.3325], ["O", 0.1942, 0.1139, 0.6916], ["O", 0.8337, 0.7423, 0.7529], ["O", 0.1414, 0.1492, 0.1595], ["O", 0.3019, 0.3642, 0.2083], ["Al", 0.4511, 0.3083, 0.1843], ["Er", 0.2555, 0.9984, 0.5436], ["Al", 0.1095, 0.4644, 0.5896], ["Er", 0.3297, 0.7117, 0.5833], ["O", 0.0629, 0.9094, 0.2751], ["O", 0.1634, 0.7331, 0.8717], ["O", 0.8315, 0.1288, 0.496], ["O", 0.923, 0.9043, 0.4935], ["O", 0.7148, 0.8776, 0.9954], ["O", 0.1195, 0.3931, 0.7276], ["O", 0.5817, 0.6412, 0.3653], ["O", 0.9735, 0.5058, 0.5375], ["O", 0.5852, 0.5184, 0.8286], ["Al", 0.0866, 0.862, 0.8547], ["Al", 0.4592, 0.5625, 0.7576], ["Al", 0.2598, 0.0638, 0.8241], ["Er", 0.3283, 0.8055, 0.9464], ["O", 0.5372, 0.1017, 0.7384], ["O", 0.9964, 0.7066, 0.3852], ["O", 0.7865, 0.9931, 0.6774], ["O", 0.441, 0.8937, 0.5796], ["O", 0.8069, 0.4555, 0.3899], ["O", 0.6061, 0.1418, 0.4736], ["Al", 0.8565, 0.6134, 0.8374], ["Al", 0.4402, 0.6685, 0.3137], ["O", 0.5868, 0.859, 0.7866], ["O", 0.3591, 0.6754, 0.7827], ["Al", 0.4756, 0.2165, 0.443], ["Er", 0.1717, 0.2289, 0.3447], ["Er", 0.239, 0.2669, 0.0355], ["Er", 0.9486, 0.2326, 0.1168], ["O", 0.1613, 0.6089, 0.6279], ["O", 0.684, 0.4071, 0.5852], ["O", 0.814, 0.8408, 0.2664], ["O", 0.4582, 0.9464, 0.996]]}, "structure_after_r2scan": {"lattice_angstrom": [[11.59, -0.269, -0.018], [-0.269, 10.961, 0.073], [-0.018, 0.073, 11.116]], "sites_fractional": [["O", 0.3543, 0.9434, 0.8198], ["Al", 0.823, 0.5048, 0.079], ["Er", 0.5356, 0.2265, 0.9052], ["Er", 0.6809, 0.7647, 0.643], ["Al", 0.5764, 0.833, 0.9384], ["Al", 0.6858, 0.4216, 0.7525], ["O", 0.5003, 0.3618, 0.0511], ["O", 0.8634, 0.3672, 0.0224], ["O", 0.3633, 0.1185, 0.4147], ["O", 0.5765, 0.9961, 0.2372], ["O", 0.1574, 0.0082, 0.9143], ["O", 0.0767, 0.2891, 0.9682], ["Er", 0.9895, 0.0842, 0.6097], ["Er", 0.7088, 0.1691, 0.6632], ["O", 0.4376, 0.3374, 0.5507], ["Er", 0.7313, 0.2569, 0.3658], ["Al", 0.2789, 0.5229, 0.1607], ["Er", 0.1939, 0.7775, 0.2999], ["Al", 0.4987, 0.0337, 0.1084], ["Al", 0.8151, 0.4881, 0.5505], ["O", 0.6634, 0.8852, 0.488], ["O", 0.9305, 0.5834, 0.1651], ["O", 0.4001, 0.1498, 0.1291], ["O", 0.6109, 0.0986, 0.0188], ["O", 0.9831, 0.8332, 0.9573], ["Al", 0.9405, 0.853, 0.3445], ["Er", 0.5773, 0.5395, 0.0353], ["O", 0.0263, 0.3278, 0.2742], ["O", 0.7029, 0.5203, 0.1732], ["Er", 0.021, 0.7443, 0.5805], ["O", 0.195, 0.8102, 0.1026], ["O", 0.413, 0.6035, 0.1732], ["Er", 0.0025, 0.5051, 0.3313], ["O", 0.8238, 0.494, 0.7307], ["O", 0.9039, 0.0462, 0.0336], ["Er", 0.7456, 0.9956, 0.1443], ["O", 0.9975, 0.5616, 0.8808], ["Er", 0.7596, 0.6447, 0.3155], ["Er", 0.2909, 0.3101, 0.6706], ["O", 0.1667, 0.587, 0.2454], ["O", 0.9045, 0.2022, 0.7248], ["O", 0.5038, 0.6842, 0.9301], ["O", 0.3539, 0.46, 0.7721], ["Er", 0.1967, 0.555, 0.8168], ["Er", 0.5402, 0.5085, 0.4969], ["O", 0.1083, 0.1063, 0.4621], ["O", 0.1842, 0.8202, 0.5011], ["O", 0.748, 0.6272, 0.5229], ["O", 0.2297, 0.5551, 0.0134], ["Er", 0.5119, 0.9605, 0.4101], ["Er", 0.9537, 0.3488, 0.8433], ["O", 0.3789, 0.5905, 0.441], ["O", 0.3348, 0.2067, 0.8695], ["O", 0.6968, 0.2813, 0.8203], ["Er", 0.0681, 0.6622, 0.0421], ["Al", 0.7861, 0.9767, 0.5138], ["O", 0.8011, 0.1665, 0.2262], ["Al", 0.4767, 0.9611, 0.7266], ["Er", 0.8413, 0.9244, 0.8673], ["O", 0.5259, 0.6344, 0.6424], ["O", 0.1795, 0.3719, 0.494], ["O", 0.7659, 0.5869, 0.9564], ["Er", 0.0712, 0.971, 0.0912], ["O", 0.5286, 0.3106, 0.3185], ["O", 0.0377, 0.9112, 0.7065], ["O", 0.3815, 0.8152, 0.3385], ["O", 0.2189, 0.1144, 0.6806], ["O", 0.8395, 0.7468, 0.7548], ["O", 0.1346, 0.1444, 0.1608], ["O", 0.3016, 0.3626, 0.1933], ["Al", 0.4466, 0.2969, 0.1844], ["Er", 0.2486, 0.0069, 0.5268], ["Al", 0.1032, 0.463, 0.5879], ["Er", 0.3319, 0.7142, 0.5808], ["O", 0.0627, 0.9084, 0.2727], ["O", 0.1616, 0.7435, 0.8662], ["O", 0.823, 0.1336, 0.4933], ["O", 0.9183, 0.9078, 0.4918], ["O", 0.7146, 0.8628, 0.9915], ["O", 0.1167, 0.3888, 0.7273], ["O", 0.5826, 0.6467, 0.3506], ["O", 0.9694, 0.5089, 0.5414], ["O", 0.5756, 0.484, 0.8316], ["Al", 0.0907, 0.8744, 0.8475], ["Al", 0.4634, 0.5844, 0.7866], ["Al", 0.2689, 0.0685, 0.8224], ["Er", 0.3288, 0.7808, 0.9544], ["O", 0.5362, 0.1098, 0.7368], ["O", 0.9817, 0.7045, 0.3885], ["O", 0.7835, 0.9805, 0.6762], ["O", 0.4168, 0.9102, 0.5859], ["O", 0.8119, 0.4452, 0.3888], ["O", 0.5965, 0.1435, 0.4799], ["Al", 0.8606, 0.6124, 0.8362], ["Al", 0.4408, 0.6707, 0.3143], ["O", 0.5817, 0.8637, 0.7821], ["O", 0.347, 0.6874, 0.774], ["Al", 0.4744, 0.228, 0.449], ["Er", 0.1723, 0.2418, 0.3407], ["Er", 0.2377, 0.2483, 0.0335], ["Er", 0.9525, 0.2317, 0.1202], ["O", 0.161, 0.6121, 0.6231], ["O", 0.6872, 0.3842, 0.591], ["O", 0.8122, 0.8431, 0.2637], ["O", 0.469, 0.896, 0.031]]}, "run_times": ["r²SCAN and HSE06 on the channel's crystal in our DFT code (8 atoms): 8 s on 16 vCPUs (Intel Xeon).", "melt, quench and vibrations of the glass with PET-MAD, 6 runs (105 atoms): 2,084 to 3,190 s each on 4 vCPUs (AMD EPYC).", "r²SCAN relaxation of the glass in our DFT code, 6 runs (105 atoms): 154 to 418 s each on 16 vCPUs (Intel Xeon).", "levels of the glass in our DFT code, once with HSE06 and twice with dielectric-dependent PBE0, 6 runs (105 atoms): 184 to 761 s each on 16 vCPUs (AMD EPYC, Intel Xeon).", "melt and quench of the insulator on the channel with PET-MAD, 10 runs (280 atoms): 566 to 3,637 s each on 16 vCPUs (AMD EPYC, Intel Xeon).", "r²SCAN relaxation of the stack in our DFT code, 10 runs (376 atoms): 188 to 374 s each on 16 vCPUs (AMD EPYC, Intel Xeon)."]}